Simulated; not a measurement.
{"material": "amorphous Bi₅₈Hf₂₄Ta₁₈ oxide", "family": "optical oxide films and glasses", "design": {"base": "Bi", "second": "Hf", "second_percent": 24, "third": "Ta", "third_percent": 18, "fourth": null, "fourth_percent": 0}, "nominal_atomic_percent": {"Bi": 20.71, "Hf": 8.57, "O": 64.29, "Ta": 6.43}, "method": "One cell of this glass, which learned potentials quenched from the melt and DFT then relaxed. One cell's values scatter about the glass's. Springs kept the hot anions from pairing. So fast a quench leaves more disorder than a real glass has, and the composition may really crystallise or unmix. VASP then calculated the cells in r²SCAN+rVV10 at one k-point, without spin. A cell counts as relaxed if no force is over 0.15 eV/Å. A learned potential proposes how the ions follow a strain or a field, and directions in which it slides are pinned. That can leave one cell's modulus a fifth too high. The moduli are Voigt's averages, an upper bound. Neighbours are counted within 1.32 times the cation's usual distance to its three nearest anions, and their means are over the cations. The mean bond length averages each kind of bond's median. The formation energy is from the elements' crystals and molecules, whose runs had their own cutoff and k-meshes, with no correction. The electrons' responses are plain r²SCAN's. ε∞ and the Born charges are from our DFT code, by perturbation theory on a 3×3×3 mesh, and the ions' part of κ from its r²SCAN+rVV10 forces at one k-point. For the charges and the ions' part, our DFT code first relaxed each cell's atoms and volume again, in r²SCAN+rVV10. ε∞, the other values and any relaxed structure shown are of the cells as VASP had relaxed them. The spectrum is VASP's, of independent electrons on a 2×2×2 mesh, with the empty bands raised by HSE06's shift. Tauc's line is fitted where α is 30,000 to 200,000 per cm, and no gap is given where it ends well below the cells' lowest transitions. The index is at 633 nm, from our DFT code's ε∞, with that spectrum's dispersion.", "check_against_measurements": {"summary": "Against measurements on dense films and bulk glasses of oxides and oxynitrides, this method's mean error, and its root-mean-square error in a change, were: density 1% low and 5% (45 cases); Young's modulus 18% low and 21% (29 cases); index 1% high and 3% (34 cases); dielectric constant κ 3% low and 37% (76 cases); Tauc gap 13% low and 23% (31 cases, and 1 with no value). Over amorphous materials of all sorts, they were 1% high and 2% for 50 bond lengths, and 1% high and 13% for 53 coordination numbers. No formation energy or thermal conductivity was compared. Those cases had ε∞, the Born charges and the forces from VASP, so the index and κ with our DFT code's haven't been compared with measurements.", "properties": {"density": {"bar": "met", "least_change_taken_as_resolved": "12%"}, "Young's modulus": {"bar": "missed, with an error in a change of 21% (23% among films), against a bar of 11% and 64% for predicting no change", "least_change_taken_as_resolved": "26%"}, "refractive index": {"bar": "missed, with an error in a change of 4.1% among films, against a bar of 3.5% and 19% for predicting no change", "least_change_taken_as_resolved": "7%"}, "dielectric constant κ": {"bar": "missed, with an error in a change of 37% (45% among films), against a bar of 15% and 90% for predicting no change", "least_change_taken_as_resolved": "57%"}, "Tauc gap": {"bar": "missed, with an error in a change of 23%, against a bar of 9% and 39% for predicting no change", "least_change_taken_as_resolved": "26%"}, "mean bond length": {"bar": "missed, with an error in a change of 2.7% among films, against a bar of 2% and 22% for predicting no change", "least_change_taken_as_resolved": "4%"}, "mean coordination number": {"bar": "missed, with an error in a change of 13% (15% among films), against a bar of 10% and 69% for predicting no change", "least_change_taken_as_resolved": "17%"}}}, "atoms_in_the_cell": {"Bi": 20, "Hf": 9, "O": 63, "Ta": 6}, "density_g_per_cm3": 8.539, "youngs_modulus_gpa": 55.128, "mean_coordination": 5.743, "mean_bond_length_angstrom": 2.192, "formation_energy_ev_per_atom": -2.338, "static_dielectric_constant": 24.874, "refractive_index": 2.259, "tauc_gap_ev": 3.638, "bulk_modulus_gpa": 47.825, "shear_modulus_gpa": 21.075, "electronic_dielectric_constant": 4.822, "hse06_gap_between_levels_at_gamma_ev": 3.468, "failures": [], "structure_from_the_learned_potential": {"cubic_cell_side_angstrom": 11.679, "positions_angstrom": {"Bi": [[3.23, 8.987, 7.051], [0.656, 2.992, 9.729], [8.529, 2.843, 10.573], [0.653, 1.244, 5.034], [4.007, 3.294, 10.605], [10.134, 11.589, 8.603], [9.712, 3.083, 7.07], [2.874, 4.829, 3.461], [9.1, 9.484, 3.42], [9.684, 7.851, 7.247], [6.094, 11.64, 3.154], [5.772, 7.24, 1.972], [1.873, 5.677, 7.114], [3.525, 9.575, 0.124], [9.467, 9.255, 11.355], [2.702, 1.718, 2.015], [5.971, 6.988, 5.935], [0.077, 3.95, 1.604], [4.481, 6.462, 9.253], [6.761, 10.096, 8.394]], "Hf": [[3.709, 9.26, 3.569], [6.158, 3.748, 7.389], [10.819, 5.914, 9.925], [9.147, 6.095, 4.23], [4.556, 0.713, 6.178], [2.088, 0.357, 8.249], [1.098, 8.998, 9.446], [2.221, 6.329, 0.433], [7.921, 0.493, 5.88]], "O": [[5.227, 5.071, 2.663], [3.246, 8.766, 9.117], [6.978, 2.554, 2.653], [2.617, 0.056, 0.594], [10.298, 3.844, 10.413], [9.817, 3.823, 4.832], [5.129, 9.526, 2.105], [11.299, 1.077, 10.46], [1.37, 7.598, 7.716], [10.876, 5.835, 3.082], [2.387, 0.857, 6.175], [4.838, 4.222, 8.973], [0.001, 11.144, 1.55], [7.772, 4.679, 3.633], [5.601, 8.808, 7.087], [4.048, 7.328, 0.711], [0.313, 4.933, 8.565], [2.98, 5.165, 10.52], [2.789, 1.976, 9.516], [0.48, 1.765, 7.988], [7.606, 4.131, 9.125], [1.3, 3.165, 3.338], [11.408, 10.115, 10.855], [9.494, 5.949, 8.22], [1.875, 10.962, 10.1], [11.34, 8.708, 2.682], [6.341, 5.878, 7.786], [6.121, 1.338, 4.828], [2.64, 4.446, 1.368], [2.448, 9.62, 2.027], [8.308, 6.772, 5.946], [1.064, 10.329, 7.836], [9.866, 1.041, 6.507], [1.685, 6.623, 2.411], [9.004, 1.713, 8.906], [9.859, 2.909, 1.925], [3.865, 11.243, 7.754], [1.867, 8.231, 11.252], [1.853, 0.342, 3.42], [6.278, 6.573, 10.485], [6.299, 0.086, 7.048], [5.831, 4.483, 5.51], [8.638, 10.091, 1.492], [4.587, 7.501, 3.78], [11.055, 7.874, 9.499], [7.401, 10.634, 4.423], [0.377, 5.803, 11.512], [1.317, 6.09, 5.085], [7.951, 8.017, 8.658], [1.736, 8.84, 4.264], [8.508, 10.521, 7.183], [4.155, 2.898, 3.792], [7.69, 2.614, 6.602], [8.25, 7.518, 3.171], [8.835, 1.22, 4.114], [8.688, 10.684, 10.061], [8.951, 6.173, 10.789], [10.609, 7.468, 5.017], [3.882, 6.749, 6.879], [0.964, 1.984, 0.76], [4.758, 2.434, 7.062], [11.495, 10.946, 4.503], [4.449, 10.898, 4.494]], "Ta": [[8.811, 2.92, 3.43], [0.411, 7.185, 3.805], [5.86, 3.693, 3.748], [0.768, 10.25, 3.04], [0.755, 0.036, 11.555], [7.75, 6.195, 9.35]]}}, "structure_relaxed_by_dft": {"cubic_cell_side_angstrom": 11.529, "positions_angstrom": {"Bi": [[3.231, 9.085, 6.878], [0.583, 2.886, 9.76], [8.579, 2.617, 10.523], [0.576, 1.302, 5.003], [3.963, 3.498, 10.455], [10.053, 11.416, 8.415], [9.593, 3.065, 7.017], [2.92, 4.788, 3.382], [8.977, 9.117, 3.564], [9.397, 7.892, 7.161], [6.797, 11.341, 2.398], [5.877, 6.626, 1.748], [1.951, 5.368, 7.178], [3.482, 9.659, 0.095], [9.28, 8.949, 10.978], [2.643, 1.791, 1.976], [5.836, 6.842, 5.844], [0.065, 4.142, 1.53], [4.506, 6.681, 9.152], [6.618, 10.072, 8.284]], "Hf": [[3.918, 9.203, 3.42], [6.079, 3.701, 7.355], [10.874, 5.93, 9.487], [9.09, 5.879, 4.244], [4.482, 0.747, 5.943], [2.126, 0.438, 8.195], [1.013, 8.919, 9.345], [2.216, 6.42, 0.393], [7.822, 0.497, 5.674]], "O": [[5.123, 4.74, 2.554], [3.093, 8.646, 8.992], [6.941, 2.583, 2.443], [2.462, 0.058, 0.579], [10.177, 3.878, 10.247], [9.766, 3.785, 4.648], [5.11, 10.009, 2.013], [10.801, 1.091, 10.489], [0.951, 6.948, 8.283], [10.798, 5.747, 3.06], [2.342, 1.008, 6.161], [4.667, 4.383, 8.736], [11.452, 10.948, 1.657], [7.577, 4.517, 3.778], [5.498, 8.67, 7.055], [4.091, 7.305, 0.694], [0.192, 4.454, 8.287], [2.937, 5.404, 10.232], [2.831, 2.014, 9.398], [0.371, 1.558, 8.045], [7.527, 3.958, 9.078], [1.279, 3.217, 3.225], [11.169, 9.975, 10.766], [9.364, 5.867, 7.981], [1.67, 10.948, 9.952], [11.169, 8.613, 2.835], [6.413, 5.825, 7.697], [6.031, 1.484, 4.618], [2.61, 4.444, 1.19], [2.476, 9.511, 2.033], [8.054, 6.924, 5.711], [1.15, 10.117, 7.673], [9.779, 1.006, 6.322], [1.648, 6.536, 2.382], [8.861, 1.658, 8.675], [9.666, 3.026, 1.684], [3.863, 11.077, 7.623], [1.802, 8.309, 11.189], [1.83, 0.397, 3.401], [6.342, 6.074, 10.646], [6.213, 0.116, 6.814], [5.615, 4.412, 5.487], [8.291, 9.925, 1.716], [4.869, 7.468, 3.511], [10.597, 8.048, 9.349], [7.252, 10.512, 4.29], [0.411, 5.852, 11.21], [1.45, 6.036, 5.159], [7.751, 7.926, 8.767], [1.817, 8.674, 4.236], [8.369, 10.357, 7.002], [3.959, 2.798, 3.865], [7.595, 2.614, 6.399], [8.25, 7.18, 2.967], [8.783, 1.134, 3.855], [8.501, 10.549, 9.857], [9.09, 6.214, 10.583], [10.51, 7.205, 5.096], [3.733, 6.649, 7.062], [0.829, 1.961, 0.783], [4.728, 2.34, 7.099], [11.441, 10.785, 4.625], [4.168, 10.51, 4.831]], "Ta": [[8.717, 2.884, 3.251], [0.511, 7.098, 3.884], [5.792, 3.352, 3.86], [0.854, 10.13, 3.126], [0.558, 0.064, 11.517], [7.692, 6.006, 9.348]]}}, "run_times": ["melt and quench on the learned potential PET-MAD-S 1.6, 6 runs (98 to 103 atoms): 7,736 to 8,436 s each on 4 vCPUs (AMD EPYC).", "r²SCAN response to a field in our DFT code, 8 runs (98 to 101 atoms): 43 to 49 s each on one H100.", "r²SCAN+rVV10 relaxation in our DFT code, 4 runs (98 to 101 atoms): 97 to 617 s each on 8 vCPUs (AMD EPYC, Intel Xeon).", "r²SCAN+rVV10 force constants in our DFT code, along moves proposed by the learned potential PET-MAD-S 1.6, 4 runs (98 to 101 atoms): 234 to 574 s each on 8 vCPUs (AMD EPYC, Intel Xeon)."]}